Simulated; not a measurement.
{"formula": "Na2Ag2PuSe4", "space_group": "C2/m", "property": "refractive index and optical absorption", "method": {"name": "r²SCAN by independent particles, moved to HSE06's gap, without excitons, local fields, phonons or spin–orbit coupling", "program": "dft", "known_error": "We have no test on magnets, and in our tests on 54 other crystals with direct gaps over 1.2 eV, it missed the refractive index measured below the gap by 3% on average."}, "notes": ["Spin–orbit coupling, which is left out, splits a partly filled f shell, and may change the gap and this spectrum markedly.", "The onsets share the error of HSE06's gap. We have no test on such magnets, and in our tests on four magnetic dioxides of actinides HSE06 missed the measured gap by 0.3 eV on average.", "The remaining notes are on the crystal's structure and ground state.", "A partly filled 5f shell has several states in r²SCAN, and a calculation can end in one that is up to 0.1 eV per atom above the lowest, with another gap and another ranking of the magnetic orders.", "r²SCAN puts the filled 5f levels of plutonium too high and the empty ones too low, so the real gap may be much wider than r²SCAN's.", "r²SCAN can choose the wrong magnetic order, or give one to a crystal that really has none."], "caution": "Some of these results are doubtful; see the notes after them.", "values": {"refractive_index_at_long_wavelengths": 2.96, "electronic_permittivity": 8.74, "refractive_index_at_589_nm": 2.46, "refractive_index_at_589_nm_by_polarisation": {"along b": 2.13, "nearly perpendicular to the bc plane": 2.57, "at 4° from c": 2.75}, "birefringence_at_long_wavelengths": 0.515, "birefringence_at_589_nm": 0.622, "abbe_number": null, "onset_of_direct_absorption_at_1_per_μm_eV": 1.02, "onset_above_band_gap_eV": 0.17, "onset_of_direct_absorption_at_10_per_μm_eV": 1.07, "direct_absorption_at_589_nm_per_μm": 20, "efficiency_of_an_ideal_solar_cell_0.5_μm_thick_by_direct_absorption_percent": 24.7}, "structure": {"cell": {"a": 15.019, "b": 4.18, "c": 7.689, "beta": 115.11}, "sites": [["Na", "4i", 0.1409, 0, 0.5557], ["Ag", "4i", 0.32, 0, 0.016], ["Pu", "2a", 0, 0, 0], ["Se", "4i", 0.209, 0, 0.2262], ["Se", "4i", 0.4946, 0, 0.74]], "relaxed_in": "r²SCAN", "starting_structure": "a calculated one from the Alexandria database"}, "ground_state": {"method": "r²SCAN", "program": "dft", "energy_above_hull_meV_per_atom": 13, "magnetic_order": "antiferromagnetic"}, "notes_on_the_results": {"notes": ["Every transition is moved up by 0.52 eV, which makes the least direct gap 1.00 eV, as in HSE06. The band gap in HSE06 is 0.86 eV, and without phonons nothing is absorbed between the two.", "The transition across r²SCAN's least direct gap is forbidden or nearly so: its Kane energy 2|p|²/m is under 0.01 eV. The first transition at that point whose mean Kane energy is 1 eV or more lies 2.19 eV higher. But absorption is strong just above that gap, so the transition across the least direct gap doesn't describe the edge.", "The polarisations' onsets lie close together: their spread, from where one reaches 1 per μm to where all do, is 0.05 eV.", "Up to 8 eV, the mean ε₂, smoothed by 0.1 eV, has peaks of 5.8 at 1.2 eV, 4.5 at 2.0 eV and 6.4 at 6.9 eV.", "Light of 589 nm lies above the direct gap, so the index there is the real part of a complex one, which we haven't tested and which can change fast with the wavelength. The mean index doesn't rise from 656 nm to 486, where it is 2.85 and 2.48, so it has no Abbe number.", "Sunlight (AM1.5G) offers 52.2 mA/cm² above the band gap of 0.86 eV, of which a film 500 nm thick on a mirror, with no reflection at its front, absorbs 47.2 by direct transitions. With only the radiative loss of a perfect absorber with that gap, a film's efficiency would be 24.7%. That is as uncertain as the absorption near the edge.", "The shift exceeds the gap that it corrects, so the strength of the absorption near the edge is uncertain. Where that absorption is strong, the index is uncertain too, even at long wavelengths. In a magnet one shift for all transitions is crude, and those within an ion's own shell, which colour many such crystals, are missing. With Pu, spin–orbit coupling could lower the edge by anything from almost nothing to about 1.2 eV, and no value from this spectrum is corrected for that. If p, d or f levels of Pu form a band edge, spin–orbit coupling mixes them, which can brighten a weak or forbidden transition, though not one that parity forbids. r²SCAN misplaces the f levels of Pu, so the transitions from or to them are unreliable.", "The remaining notes are on the crystal's structure and ground state.", "The ground state's moments on plutonium are the spins alone, without the orbital moments that spin–orbit coupling brings. The real moments on plutonium, and their order, may be quite different, or they may vanish.", "The ground state's band edges weren't searched for again with spin–orbit coupling, so its gap with that may be too wide."]}, "run_times": {"this_property": ["HSE06 single point with band energies, 2 runs (18 atoms, 24 k-points, spin-polarised): 17 min (bands at 3 k-points) and 41 min (bands at 10 k-points) on 16 vCPUs.", "HSE06 single point with band energies (18 atoms, 24 k-points, bands at 3 k-points, spin-polarised): 32 min on 32 vCPUs (Intel Xeon).", "PBEsol+U single point, 2 runs (18 atoms, 12 k-points, spin-polarised): 29 to 64 s each on 4 vCPUs (Intel Xeon).", "PBEsol+U search for the lowest filling of the orbitals (18 atoms, 12 k-points, spin-polarised, light settings): 6.0 min on 4 vCPUs (Intel Xeon).", "r²SCAN single point with independent-particle optics, 2 runs (18 atoms, 120 k-points, spin-polarised): 40 s (1 k-point for the optics, 47 empty bands) and 31 min (105 empty bands, k·p interpolation between the k-points) on 16 vCPUs (AMD EPYC).", "Together these used 42 vCPU-hours."]}}